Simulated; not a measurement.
{"formula": "SmCo4B4", "space_group": "P4_2/n", "property": "vacancy", "of": {"defect": "B vacancy", "charge": 0}, "method": {"name": "r²SCAN supercell, relaxed in a fixed cell", "program": "our DFT code", "known_error": "In 25 pure metals the vacancy's energy was 0.3 eV from the measured one on average and up to 1.1 eV off; no alloy or metallic compound was checked, and of magnetic compounds only two oxides, whose O vacancies were 0.3 and 0.9 eV too high."}, "notes": ["The remaining notes are on the crystal's structure and ground state.", "Sm is calculated as trivalent, with its 4f electrons held in the core, so their moment and levels are left out. Its PAW file is pslibrary's, regenerated with an added f projector that was set by agreement with VASP."], "caution": "The crystal's structure or ground state is in some doubt; see the notes after the results.", "values": {"formation_energy_with_its_atom_put_in_its_element_eV": null, "element_as": null, "change_of_net_moment_without_4f_moments_muB": null}, "structure": {"origin_choice": 2, "cell": {"a": 6.981, "c": 3.768}, "sites": [["Sm", "2a", 0.25, 0.25, 0.25], ["Co", "8g", 0.1083, 0.6342, 0.1439], ["B", "8g", 0.0467, 0.9119, 0.1469]], "relaxed_in": "r²SCAN", "starting_structure": "a calculated one from the Materials Project"}, "ground_state": {"method": "r²SCAN", "program": "our DFT code", "energy_above_hull_meV_per_atom": 0, "magnetic_order_without_4f_moments": "antiferromagnetic", "kind_of_order_is_decided_in_this_method": false}, "notes_on_the_results": {"notes": ["Its energy isn't settled. It changes the moments of atoms over 5.1 Å away by up to 1.1 μB, so the supercell has left the crystal's magnetic state. In a supercell of 108 atoms that repeats every 9.9 Å, the calculation gave 1.62 eV for the vacancy on B, against α-rhombohedral B (space group R-3m). The cell's net moment changed by 0.75 μB. A lone vacancy's energy in this crystal may be very different, so nothing here counts as a value. A learned potential (PET-OMat) gave DFT its first guess.", "The remaining notes are on the crystal's structure and ground state.", "One compound that might be among its lowest competing phases, Sm₁₁Co₄₀B₄₀ (from the Materials Project, space group P-42_1c, with 182 atoms in its primitive cell), went uncalculated, so the energy above the hull may be too low.", "Learned potentials relaxed some other structures of this formula and put them higher, and DFT didn't calculate them, so one may still be lower.", "The magnetic order is undecided, since the lowest states are too close to rank with confidence. DFT often gives a metal weak moments, outside its 4f shells, that the real one lacks, so this one's may not be real. In the real crystal, ordered 4f spins can induce such weak moments, and set their order."]}, "run_times": {"this_property": ["The learned potential PET-OMat, relaxations of a supercell with a vacancy (107 atoms, 2 defect positions): 66 s on 16 vCPUs (AMD EPYC).", "Our DFT code, r²SCAN relaxation in a fixed cell, 3 runs (16 k-points, spin-polarised): from 6.8 min (108 atoms, 5 steps) to 22 min (107 atoms, 8 steps) on 16 vCPUs (AMD EPYC), summing to 45 min.", "Our DFT code, r²SCAN single point, 4 runs (spin-polarised): from 23 s (36 atoms, 48 k-points) to 10 min (107 atoms, 16 k-points) on 16 vCPUs (AMD EPYC), summing to 24 min.", "Our DFT code, r²SCAN single point, 2 runs (107 atoms, 144 k-points, spin-polarised): 19 to 21 min each on 32 vCPUs.", "Together these used 40 vCPU-hours.", "Its runs, timed or not, include those on the perfect crystal, but not any shared ones behind its element's energy."]}}